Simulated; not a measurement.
{"formula": "Ca2AgO2(AsO4)", "space_group": "Cmc2_1", "property": "band gap", "method": {"name": "HSE06, without phonons or spin–orbit coupling, but for the values that name the coupling", "program": "dft", "known_error": "In our one test on a compound with trivalent Cu, Ag or Au, the mixed-valent AgO, HSE06's gap was a few tenths of an eV narrower than the measured one, though it often overstates other metals' gaps between d levels."}, "notes": ["If this gap lies between the filled and the empty d levels of Ag, excitations within that shell can absorb light far below it.", "HSE06's band edges were sought on its k-mesh, at points where the ground state's bands lie at or near their edges, and where its own levels pointed to a narrower gap. So a place that symmetry doesn't fix is usually taken from those bands, and is only rough.", "Coordinates of k are in the reciprocal axes of the conventional cell."], "structure": {"cell": {"a": 9.081, "b": 11.52, "c": 5.549}, "sites": [["Ag", "4a", 0, 0.0179, 0], ["Ca", "8b", 0.1904, 0.3827, 0.0171], ["As", "4a", 0, 0.313, 0.5629], ["O", "4a", 0, 0.3092, 0.2592], ["O", "4a", 0, 0.4488, 0.6882], ["O", "8b", 0.1524, 0.2509, 0.6803], ["O", "8b", 0.1556, 0.0133, 0.2539]], "relaxed_in": "r²SCAN", "starting_structure": "a calculated one from the Open Quantum Materials Database"}, "values": {"band_gap_eV": 2.76, "gap_type": "indirect", "valence_top_at": "zone-boundary point k = (0, 1, 0)", "conduction_bottom_at": "zone-boundary point k = (0.5, 0.5, 0.5)", "least_direct_gap_eV": 2.96, "least_direct_gap_at": "near k = (0.16, 0.94, 0.47)", "band_gap_with_spin_orbit_eV": 2.77}, "ground_state": {"method": "r²SCAN", "program": "dft", "energy_above_hull_meV_per_atom": 68, "band_gap_eV": 1.5, "magnetic_order": "none"}, "notes_on_the_results": {"notes": ["The gap with spin–orbit coupling is HSE06's, plus the 0.01 eV that the coupling adds to the gap in r²SCAN on this structure.", "In hindsight, the test on AgO probably shows no error of HSE06's."]}, "run_times": {"this_property": ["HSE06 single point with band energies (20 atoms, 36 k-points, bands at 5 k-points): 79 s on 16 vCPUs (AMD EPYC).", "r²SCAN+SOC single point with band energies (20 atoms, 36 k-points, with a search for the band edges over many further k-points): 87 s on 16 vCPUs (AMD EPYC).", "Together these used 44 vCPU-minutes.", "Of these, the runs added for a study of the band edges with spin–orbit coupling (methods run: r²SCAN+SOC) used 23 vCPU-minutes.", "A calculation may also rest on runs that weren't added for it."]}}